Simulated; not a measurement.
{"what": "the Mg 2p and O 1s XPS lines at a defect", "defect": "Mg in place of Zn", "passivant": "H", "place": "2.4 Å into the amorphous InGaZn₄O₇ from interface 1, amorphous InGaZn₄O₇ under amorphous Al₂O₃", "stack": "amorphous Al₂O₃ on amorphous InGaZn₄O₇", "series": ["XPS lines: H beside an impurity on one Zn site of amorphous InGaZn₄O₇ (at Zn45) in a stack of amorphous Al₂O₃ on amorphous InGaZn₄O₇, by the impurity"], "model": "The clean cell has 273 atoms and is 11.0 × 11.0 Å in the plane. It repeats 14 Å of amorphous InGaZn₄O₇ and 11 Å of amorphous Al₂O₃, with no vacuum. The periodic stack has 14 Å of amorphous InGaZn₄O₇ and 11 Å of amorphous Al₂O₃, with two abrupt interfaces and no hydrogen. Both glasses were melted and quenched together, with walls to keep their cations from mixing, on the learned potential NEP89, and then annealed on the learned potential PET-MAD, while a restraint kept the layers from polarising along the normal. This one was chosen from 10 that r²SCAN relaxed, by their energies, gaps, built-in fields and odd coordinations. r²SCAN aged it by keeping whichever of 490 local disturbances lowered it, and relaxed its atoms and its period at a fixed area. The disorder of so small a cell leaves a built-in field of about 0.6 V/nm in the amorphous Al₂O₃, in r²SCAN. It is one model of many possible local structures.", "method": "XPS binding energies by ΔSCF in VASP 6.6.1, with plane waves to 420 eV and PAW potentials, in the screened hybrid HSE06, the meta-GGA r²SCAN and the GGA PBEsol, each self-consistent. A binding energy is the total energy with one core electron taken from one atom, less the ground state's, with the atoms held. The valence electrons relax about the hole. The hole is spherical and has no spin, and the other core electrons are frozen, so there are no multiplets, spin–orbit splittings, satellites or widths. The structures were relaxed beforehand in our DFT code's HSE06. The runs have the one k-point (¼, ¼, ¼). The electron leaves the cell, and the hole's periodic images are removed by this study's own solution of Komsa and Pasquarello's model, with the layers' calculated optical permittivities. That leaves a lone hole at its nearest interface, with the thick layer on each side going on for ever, and with any layer of under 8.5 Å between them as it is. No layer has free carriers. The defect has the lowest form that a search found near its site, from starts that were built by rule or proposed by learned potentials. It's named as it was built, and its bonds show what it became. Only a few of the added and near atoms have a hole. Most near ones were picked for a bond to an added atom or for the largest change of their potential in our DFT code, so they aren't typical. Each charge has the spin that a search for lower electronic states found in our DFT code, and keeps it with the hole. Of the charges that stayed at the defect, those given are up to three that HSE06 has lowest as the Fermi level crosses the upper half of the gap of amorphous InGaZn₄O₇, with the one at its top, and the neutral one of a bare O vacancy. None under −4 was tried, and those over +4 only for some impurities and added protons. The defect's own images are removed by that model too, with static permittivities, and its cell is lined up with the clean stack at the far atoms. The PAW files are Al_GW, Ga_d, H, In_d, Mg_GW, O and Zn. VASP's warning from BRMIX comes once, as a charged cell's run starts from neutral atoms' densities, and is harmless there. Where mixing didn't settle, a run went on by direct minimisation, and any error from FEXCP is that first try's.", "known_errors": "Against measurements, this study's HSE06 values (r²SCAN's at metals) were off on average by 0.32 eV (28.4%) in 55 shifts of atoms at interfaces or defects (with the right sign in 50 of the 51 of 0.3 eV or more), 0.33 eV (12.1%) in 16 shifts between layers (with the right sign in 16 of the 16 of 0.3 eV or more) and 0.42 eV (42% of a typical shift of 1 eV) in 38 lines counted from another element's or from a metal's Fermi level. Our marks are 25% with nine right signs in ten for each of the first two groups, and 0.5 eV for the third. By those, the first misses. Without GeO₂'s values, whose miss led us to change Ge's PAW file, the first group was 0.29 eV (26.6%) off, and the first misses. 49 more measured values have no calculated one. A measured peak's assignment to a bonding is itself often inferred, and some were measured on another shell, as Ga's and Ge's 3d. Of the shifts in the first two groups, O's 12 were 0.50 eV (32.1%) off. As a test of the frozen core, HSE06's shifts between gas molecules were set against all-electron ΔSCF in PySCF: Mg 2p was, in one shift, 0.18 eV (11%) too large; O 1s was, on average over 15 shifts, 0.02 eV (1%) off. In r²SCAN, a cell of twice the area moved six shifts in three clean stacks by up to 0.04 eV (4% of a shift of 1 eV), and a 4 × 4 mesh of k-points by up to 0.01. A shift between two layers includes this model's interface dipole. Its error can only be judged from the band offsets, which have the functional's own error too. Over this study's defects the size checks average 0.02, 0.03 and 0.07 eV at charges 0, ±1 and ±2 (about 9, 3 and 6% of the initial-state changes), though far-reaching forms have none. At ±3 and ±4, where few have one, the correction for the defect's images averages 0.4 eV (25%). No higher charge has one, so those are the least sure. ", "conventions": "A shift is positive where the binding energy is higher, and counts from a layer's mean line in the clean stack: O 1s from that of the amorphous InGaZn₄O₇ and O 1s from that of the amorphous Al₂O₃. A mean line is that of the layer's regular inner atoms, with their mean initial state and the mean screening of up to three of them. A shift's initial-state part is that of the core's Kohn–Sham level in the ground state, and its final-state part is the rest, which comes from how the hole is screened. Where both layers have an element, each atom's shift counts from the layer in which it lies. No shift between the two layers is given, since this model's interface dipole is probably far from a real stack's. Each binding energy is calculated as a difference from the same line in a gas, and put on an absolute scale by the measured Mg 2p at 57.64 eV in Mg (as given in de Jesus Oliveira Araújo, J. Mol. Model., 32, 408, 2026) and O 1s at 539.9 eV in H₂O (as given in Huang, J. Chem. Theory Comput., 20, 7990, 2024). A shift uses no measured value. The valence edge of amorphous InGaZn₄O₇ is its bulk's, at the layer's middle in the clean stack, in each functional's own bands, and a crystal's includes spin–orbit coupling. Its distance from this cell's last filled level is our DFT code's, with r²SCAN's for PBEsol. A measurement from the Fermi level is higher by that level's height over the edge. An IAO charge is an atom's charge in our DFT code's intrinsic atomic orbitals, in HSE06, without the hole. Atoms keep their numbers in the clean stack. A depth counts from the plane that divides two layers, which an interface's own atoms can lie on either side of. Interface 1 is amorphous InGaZn₄O₇ under amorphous Al₂O₃. Interface 2 is amorphous InGaZn₄O₇ over amorphous Al₂O₃. Added atoms follow the last. A change is an atom's binding energy with the defect, less its own in the clean stack. Places in Å count from the defect's centre, with z across the layers.", "mean_lines_of_the_clean_stack": [{"line": "O 1s", "layer": "amorphous InGaZn₄O₇", "inner_atoms": 42, "of_which_a_hole_counts_in_the_mean": 3, "shift_eV": "the zero", "O 1s binding energy from the valence edge of amorphous InGaZn₄O₇, eV": {"HSE06": 527.95, "r²SCAN": 528.76, "PBEsol": 529.07}, "standard_deviation_of_their_initial_state_shifts_in_PBEsol_eV": 0.35, "slope_of_the_layer's_initial_state_shifts_along_z_in_PBEsol_eV_per_nm": -0.35, "part of the line that is screening by the other layers, in the continuum model, eV": 0.03}, {"line": "O 1s", "layer": "amorphous Al₂O₃", "inner_atoms": 34, "of_which_a_hole_counts_in_the_mean": 3, "shift_eV": "the zero", "standard_deviation_of_their_initial_state_shifts_in_PBEsol_eV": 0.35, "slope_of_the_layer's_initial_state_shifts_along_z_in_PBEsol_eV_per_nm": 0.39, "part of the line that is screening by the other layers, in the continuum model, eV": -0.05}], "the_same_atoms_in_the_clean_stack": [{"atom": "O122", "place": "2.9 Å into the amorphous InGaZn₄O₇ from interface 1", "bonds_angstrom": {"Zn28": 1.937, "Zn61": 2.002, "Zn23": 2.039, "In22": 2.135}, "iao_charge": -1.24, "O 1s shift, eV": {"HSE06": -0.48, "r²SCAN": -0.42, "PBEsol": -0.35}, "parts_of_PBEsol's_shift_eV": {"initial_state": -0.49, "final_state": 0.14}}, {"atom": "O118", "place": "0.5 Å into the amorphous InGaZn₄O₇ from interface 1", "bonds_angstrom": {"Al166": 1.788, "Zn38": 1.929, "Zn52": 1.979, "Zn45": 2.248}, "iao_charge": -1.18, "O 1s shift, eV": {"HSE06": 0.31, "r²SCAN": 0.35, "PBEsol": 0.36}, "parts_of_PBEsol's_shift_eV": {"initial_state": -0.15, "final_state": 0.51}}], "with_the_defect": [{"charge": "+1", "net_spin_moment_mu_B": 0, "Fermi levels at which our DFT code's HSE06 has it lowest of the charges that stayed at the defect, in eV over the valence edge of amorphous InGaZn₄O₇ where that layer comes nearest, in a gap of 2.47 eV": [0.0, 2.47], "place": "2.2 Å into the amorphous InGaZn₄O₇ from interface 1", "new_bonds_angstrom": {"Zn61–O228": 2.12, "O102–Mg274": 2.08, "O118–Mg274": 2.17, "O122–H275": 0.96, "O142–Mg274": 1.98, "O219–Mg274": 1.95, "O249–Mg274": 2.05}, "broken_bonds_angstrom": {"Zn61–O122": 3.53, "Zn62–O239": 2.92}, "atoms_with_a_hole": [{"atom": "Mg274", "which": "added", "place": "2.3 Å into the amorphous InGaZn₄O₇ from interface 1", "bonds_angstrom": {"O219": 1.952, "O142": 1.981, "O249": 2.049, "O102": 2.082, "O118": 2.169}, "iao_charge": 1.62, "Mg 2p binding energy from the valence edge of amorphous InGaZn₄O₇, eV": {"HSE06": 47.25, "r²SCAN": 47.98, "PBEsol": 47.93}}, {"atom": "O122", "which": "bonded to the added H", "place": "2.9 Å into the amorphous InGaZn₄O₇ from interface 1", "bonds_angstrom": {"H275": 0.962, "Zn28": 1.962, "Zn23": 2.073, "In22": 2.214}, "iao_charge": -0.97, "O 1s shift, eV": {"HSE06": 1.84, "r²SCAN": 1.84, "PBEsol": 1.69}, "parts_of_PBEsol's_shift_eV": {"initial_state": 0.67, "final_state": 1.02}, "change_eV": {"HSE06": 2.31, "r²SCAN": 2.26, "PBEsol": 2.03}, "parts_of_PBEsol's_change_eV": {"initial_state": 1.16, "final_state": 0.87}}, {"atom": "O118", "which": "bonded to the added Mg", "place": "0.5 Å into the amorphous InGaZn₄O₇ from interface 1", "bonds_angstrom": {"Al166": 1.794, "Zn38": 1.933, "Zn52": 1.971, "Mg274": 2.169}, "iao_charge": -1.19, "O 1s shift, eV": {"HSE06": 0.78, "r²SCAN": 0.81, "PBEsol": 0.78}, "parts_of_PBEsol's_shift_eV": {"initial_state": 0.11, "final_state": 0.67}, "change_eV": {"HSE06": 0.47, "r²SCAN": 0.46, "PBEsol": 0.42}, "parts_of_PBEsol's_change_eV": {"initial_state": 0.27, "final_state": 0.15}}], "near_atoms_angstrom": {"O219": [0.49, -0.89, -1.42], "Zn28": [-1.5, -0.81, -1.32], "H275": [-1.96, 1.06, 0.16], "Mg274": [1.96, -1.06, -0.15], "O81": [0.1, 2.41, -0.62], "O122": [-2.24, 0.91, -0.75], "O239": [-0.9, 0.11, 2.39], "O118": [0.98, -1.72, 1.67], "O142": [2.4, 0.67, 0.7], "O123": [-2.15, -1.9, 0.24], "Zn23": [-1.35, 2.33, -1.97], "Zn61": [-2.37, -1.14, 2.13], "O249": [3.4, -0.88, -1.6], "O102": [2.52, -3.06, -0.08], "O116": [-2.84, 1.99, 2.42], "Zn38": [2.57, -2.8, 1.88], "In22": [-4.27, 1.66, -1.25], "Al185": [-2.94, 3.54, 1.52], "O197": [-3.58, 3.31, -0.08]}, "PBEsol's initial-state changes of the near atoms' lines, with no hole, eV": {"O219 1s": -0.12, "Zn28 2p": 0.29, "O81 1s": 0.21, "O122 1s": 1.16, "O239 1s": -0.11, "O118 1s": 0.27, "O142 1s": -0.07, "O123 1s": 0.35, "Zn23 2p": 0.24, "Zn61 2p": 0.67, "O249 1s": -0.06, "O102 1s": -0.01, "O116 1s": 0.05, "Zn38 2p": 0.25, "In22 3d": 0.33, "Al185 2p": 0.19, "O197 1s": 0.23}}], "agreement_of_the_functionals_on_the_changes": {"margin": 0.1, "all methods": {"on_each_atom's_sign": {"agree": 2, "disagree": 0}, "on_each_pair's_order": {"agree": 1, "disagree": 0}}, "r²SCAN against HSE06": {"on_each_atom's_sign": {"agree": 2, "disagree": 0}, "on_each_pair's_order": {"agree": 1, "disagree": 0}, "mean_difference": -0.03, "mean_absolute_difference_as_percent_of_the_mean_size": 2.2, "mean_absolute_difference_in_changes_between_atoms_as_percent_of_their_mean_size": 2.2}, "PBEsol against HSE06": {"on_each_atom's_sign": {"agree": 2, "disagree": 0}, "on_each_pair's_order": {"agree": 1, "disagree": 0}, "mean_difference": -0.165, "mean_absolute_difference_as_percent_of_the_mean_size": 11.9, "mean_absolute_difference_in_changes_between_atoms_as_percent_of_their_mean_size": 12.5}}, "median minutes for one hole on 32 CPUs, with each functional starting from the last one's orbitals": {"PBEsol": 8.1, "r²SCAN": 6.7, "HSE06": 56.0}, "run_times": ["single points of the ground state in VASP, in PBEsol, then r²SCAN, then HSE06, 2 runs (273 to 274 atoms): 5,150 to 5,984 s each on 32 vCPUs (AMD EPYC).", "single points with a core hole in VASP, in PBEsol, then r²SCAN, then HSE06, 11 runs (273 to 274 atoms): 3,337 to 10,407 s each on 32 vCPUs (AMD EPYC, Intel Xeon)."]}